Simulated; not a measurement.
{"formula": "Na2B4O7", "space_group": "P-1", "property": "relaxed structure and ground state", "method": {"name": "r²SCANh", "program": "dft", "in_general": "The crystal is relaxed with density functional theory in a plane-wave PAW code, using r²SCANh, a hybrid of r²SCAN with a tenth of exact exchange, with spin. DFT starts from a learned potential's guess (PET-MAD or PET-OMat) where that lies near the starting structure, and from the starting structure too where the guess goes far. A few collinear magnetic orders are tried wherever a moment survives, and the relaxation keeps the starting symmetry unless such an order lowers it. All this is at 0 K, for perfectly ordered crystals, without zero-point energy, spin–orbit coupling, a Hubbard U or long-range dispersion forces. Here r²SCAN relaxes each crystal first and searches its magnetic orders. r²SCANh then relaxes it again on a coarser k-mesh, and its energy is corrected to the usual mesh by the change that r²SCAN shows between the two. That leaves an error of about 2 meV per atom in an insulator, and up to 20 in a metal. Where both functionals give a crystal no moments and a gap of over 0.15 eV, and r²SCAN shows that the coarser mesh displaces its structure, that is corrected in the same way."}, "structure": {"cell": {"a": 6.503, "b": 8.601, "c": 10.429, "alpha": 93.14, "beta": 94.79, "gamma": 90.57}, "sites": [["Na", "2i", 0.0296, 0.0405, 0.2693], ["Na", "2i", 0.0557, 0.5812, 0.6433], ["Na", "2i", 0.3259, 0.1593, 0.482], ["Na", "2i", 0.3912, 0.3719, 0.8867], ["B", "2i", 0.1108, 0.321, 0.0776], ["B", "2i", 0.1538, 0.7413, 0.0911], ["B", "2i", 0.1707, 0.7785, 0.4752], ["B", "2i", 0.2488, 0.7402, 0.8679], ["B", "2i", 0.3433, 0.5558, 0.3678], ["B", "2i", 0.3813, 0.8149, 0.2995], ["B", "2i", 0.4304, 0.3229, 0.2304], ["B", "2i", 0.4483, 0.9478, 0.7802], ["O", "2i", 0.0246, 0.8204, 0.5475], ["O", "2i", 0.0251, 0.7082, 0.8354], ["O", "2i", 0.0505, 0.3026, 0.9465], ["O", "2i", 0.1896, 0.8055, 0.2123], ["O", "2i", 0.1943, 0.6136, 0.445], ["O", "2i", 0.283, 0.9034, 0.8415], ["O", "2i", 0.3004, 0.7206, 0.0073], ["O", "2i", 0.3078, 0.3658, 0.111], ["O", "2i", 0.3142, 0.8754, 0.4247], ["O", "2i", 0.3511, 0.4, 0.3467], ["O", "2i", 0.3584, 0.6363, 0.7856], ["O", "2i", 0.4006, 0.1544, 0.2502], ["O", "2i", 0.4525, 0.0974, 0.7437], ["O", "2i", 0.4648, 0.6571, 0.3123]], "relaxed_in": "r²SCANh", "starting_structure": "a measured one from the Crystallography Open Database", "before_relaxation": {"space_group": "P-1", "cell": {"a": 6.549, "b": 8.626, "c": 10.491, "alpha": 93.25, "beta": 94.87, "gamma": 90.84}, "sites": [["Na", "2i", 0.0229, 0.0362, 0.2725], ["Na", "2i", 0.0608, 0.5781, 0.6437], ["Na", "2i", 0.3247, 0.1606, 0.4823], ["Na", "2i", 0.3898, 0.367, 0.8875], ["B", "2i", 0.1079, 0.3192, 0.0778], ["B", "2i", 0.1555, 0.7444, 0.0909], ["B", "2i", 0.1715, 0.7778, 0.4741], ["B", "2i", 0.2507, 0.7399, 0.8685], ["B", "2i", 0.3445, 0.556, 0.3666], ["B", "2i", 0.3817, 0.8155, 0.2994], ["B", "2i", 0.4291, 0.3227, 0.2288], ["B", "2i", 0.4489, 0.9466, 0.7797], ["O", "2i", 0.0253, 0.8189, 0.5449], ["O", "2i", 0.0281, 0.7053, 0.8351], ["O", "2i", 0.049, 0.2966, 0.9473], ["O", "2i", 0.1913, 0.8067, 0.2124], ["O", "2i", 0.1965, 0.6127, 0.4443], ["O", "2i", 0.284, 0.9026, 0.8408], ["O", "2i", 0.3016, 0.7226, 0.008], ["O", "2i", 0.3049, 0.3636, 0.1101], ["O", "2i", 0.3144, 0.8756, 0.4243], ["O", "2i", 0.3513, 0.4007, 0.345], ["O", "2i", 0.3607, 0.6348, 0.7879], ["O", "2i", 0.4005, 0.1544, 0.2497], ["O", "2i", 0.4516, 0.096, 0.7425], ["O", "2i", 0.4653, 0.6584, 0.3116]]}}, "values": {"volume_Å3_per_atom": 11.16, "density_g_per_cm3": 2.3, "formation_energy_eV_per_atom": -2.546, "band_gap_eV": 6.15, "least_direct_gap_eV": 6.2, "magnetic_order": "none"}, "measured": ["Measured at 298 K: a = 6.549 Å, b = 8.626 Å, c = 10.491 Å, α = 93.25°, β = 94.87° and γ = 90.84° (Nishiyasu and Kyono, Journal of Mineralogical and Petrological Sciences, 2023; COD 1570775). The relaxed volume is 1.5% smaller. In the measured cell, the relaxed fractional coordinates put every atom within 0.07 Å of its measured place."], "notes_on_the_results": {"notes": ["Relaxed Na₂B₄O₇: space group P-1, 52 atoms in the primitive cell, 11.16 Å³ per atom, 2.30 g/cm³", "Neighbours: Na1 has 6 O at 2.25 to 2.81 Å [1 more O at 3.33 Å]. Na2 has 6 O at 2.25 to 2.66 Å. Na3 and Na4 have 7 O at 2.28 to 2.97 Å [more O from 3.27 Å]. B1, B2, B3, B5 and B8 have 3 O at 1.30 to 1.45 Å. B4, B6 and B7 have 4 O at 1.43 to 1.49 Å. O1 has 1 B at 1.30 Å and 3 Na (1 at 2.25, 1 at 2.28 and 1 at 2.34 Å). O2, O5, O11 and O12 have 2 B at 1.35 to 1.49 Å (117 to 124° apart) and 2 Na at 2.25 to 2.62 Å. O3, O4, O6 and O7 have 2 B at 1.35 to 1.48 Å (118 to 130° apart) and 1 Na at 2.32 to 2.43 Å. O8 and O14 have 2 B at 1.35 to 1.49 Å (115 to 125° apart) and 2 Na (1 at 2.35 to 2.45 and 1 at 2.84 to 2.97 Å). O9 has 2 B at 1.40 and 1.48 Å (114° apart) and 3 Na (1 at 2.48, 1 at 2.49 and 1 at 2.81 Å). O10 and O13 have 2 B at 1.35 to 1.48 Å (124 to 130° apart) and 2 Na at 2.58 to 2.86 Å. The shortest Na–B distance is 2.65 Å and Na–Na 2.95 Å.", "Formation energy: −2.546 eV per atom, from bcc Na (space group Im-3m), α-rhombohedral B (space group R-3m) and O₂ molecules.", "Magnetism: no moments.", "r²SCAN had relaxed the crystal to 11.23 Å³ per atom.", "Band gap (r²SCANh): 6.15 eV, indirect, from the zone-boundary point k = (0, 0.5, −0.5) to Γ. The least direct gap is 6.20 eV, at Γ. On this structure r²SCAN's gap is 5.27 eV, and its least direct gap is 5.32 eV. Here k is in the reciprocal axes of the conventional cell."]}, "run_times": {"this_calculation": ["The learned potential PET-MAD, first guess at the structure, which DFT may not use (52 atoms): 20 s on 4 vCPUs (Intel Xeon).", "r²SCAN single point, 3 runs (52 atoms): from 16 s to 67 s (both of those: 72 k-points) on 16 vCPUs, summing to 1.8 min.", "r²SCAN single point (52 atoms, 6 k-points): 19 s on 4 vCPUs (Intel Xeon).", "r²SCAN relaxation (52 atoms, 18 k-points, 6 steps): 11 s on 16 vCPUs (AMD EPYC).", "r²SCANh relaxation (52 atoms, 6 k-points, 8 steps): 3.3 min on 16 vCPUs (AMD EPYC).", "r²SCAN single point with band energies, 2 runs (52 atoms, 18 k-points): 26 s (bands at 37 k-points) and 58 s (bands at 72 k-points) on 16 vCPUs.", "r²SCANh single point with band energies (52 atoms, 12 k-points, bands at 1 k-point): 2.1 min on 16 vCPUs (Intel Xeon).", "Together these used 2.4 vCPU-hours."]}}